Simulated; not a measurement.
{"series": "Cl on O in SnO₂", "what_changes": "the dopant's concentration, and with it the shape of its ordered array", "about": "These values are gathered from the members' own records, and the series may have further members that aren't given here. A pair of members is compared in the methods that have both. The methods disagree on it if two put it in opposite orders, each by more than any stated margin, and it's otherwise too close to tell if one is within that margin. Signs are counted likewise. A percentage is null where the mean size is within the margin. Agreement between methods doesn't show that they're right.", "quantities": [{"quantity": "free electrons for each dopant, with holes negative", "methods_and_checks": ["Plane-wave PAW calculations in VASP 6.6.1 (our patched build) of ordered supercells with the undoped lattice, on r²SCAN's structures (with rVV10 in a layered host), with no spin–orbit coupling. Our own script unfolds their bands onto the host's."], "members": [{"member": "1.04% of the O sites (5.7×10²⁰ cm⁻³)", "note": "Another site or form lies close, and the other methods might prefer it.", "r²SCAN": 1.0, "TASK": 1.0, "LAK": 1.0}, {"member": "1.56% of the O sites (8.6×10²⁰ cm⁻³)", "note": "Another site or form lies close, and the other methods might prefer it.", "HSE06": 1.0, "r²SCAN": 1.0, "TASK": 1.0, "LAK": 1.0}, {"member": "2.08% of the O sites (1.1×10²¹ cm⁻³)", "note": "Another site or form lies close, and the other methods might prefer it.", "HSE06": 1.0, "r²SCAN": 1.0, "TASK": 1.0, "LAK": 1.0}, {"member": "3.12% of the O sites (1.7×10²¹ cm⁻³)", "note": "Another site or form lies close, and the other methods might prefer it.", "HSE06": 1.0, "r²SCAN": 1.0, "TASK": 1.0, "LAK": 1.0}], "agreement": {"margin": 0.15, "all methods": {"on_each_member's_sign": {"agree": 4, "disagree": 0}, "on_each_pair's_order": {"agree": 0, "disagree": 0, "too_close_to_tell": 6}}, "TASK against r²SCAN": {"on_each_member's_sign": {"agree": 4, "disagree": 0}, "on_each_pair's_order": {"agree": 0, "disagree": 0, "too_close_to_tell": 6}, "mean_difference": 0.0, "mean_absolute_difference_as_percent_of_the_mean_size": 0.0, "mean_absolute_difference_in_changes_between_members_as_percent_of_their_mean_size": null}, "LAK against r²SCAN": {"on_each_member's_sign": {"agree": 4, "disagree": 0}, "on_each_pair's_order": {"agree": 0, "disagree": 0, "too_close_to_tell": 6}, "mean_difference": 0.0, "mean_absolute_difference_as_percent_of_the_mean_size": 0.0, "mean_absolute_difference_in_changes_between_members_as_percent_of_their_mean_size": null}, "HSE06 against r²SCAN": {"on_each_member's_sign": {"agree": 3, "disagree": 0}, "on_each_pair's_order": {"agree": 0, "disagree": 0, "too_close_to_tell": 3}, "mean_difference": 0.0, "mean_absolute_difference_as_percent_of_the_mean_size": 0.0, "mean_absolute_difference_in_changes_between_members_as_percent_of_their_mean_size": null}}}, {"quantity": "the change in the gap between the host's band edges, at the undoped lattice, in eV", "methods_and_checks": ["Plane-wave PAW calculations in VASP 6.6.1 (our patched build) of ordered supercells with the undoped lattice, on r²SCAN's structures (with rVV10 in a layered host), with no spin–orbit coupling. Our own script unfolds their bands onto the host's. None of these functionals has the carriers' dynamical screening, which narrows a real doped crystal's gap, and only the hybrid has part of their exchange. The gap's narrowing by carriers missed our check: for Si in β-Ga₂O₃ and Zn in GaAs, HSE06 gave only about 12% of that inferred from measurements, and the meta-GGAs about 5%. For 11 isovalent dopants in tetrahedral hosts and In₂O₃, HSE06's change of gap, with the lattice free, always had the measured sign, and a median error of 0.02 eV, or 18% (15 to 34% in the meta-GGAs). It missed our check on the differences between one host's dopants. The array's shape matters. For 147 dopants in two shapes of cell, scaled to one concentration, r²SCAN's change of gap differed by a median of 0.012 eV (28% of it), and for one in ten by over 0.04 eV, or more than its own size. The edges are the host's own, at Γ and at Γ, and each is the mean of any states that the dopant splits, at one k-point of the cell. Its own states, a split-off one or another valley may lie further into the gap."], "members": [{"member": "1.04% of the O sites (5.7×10²⁰ cm⁻³)", "note": "Another site or form lies close, and the other methods might prefer it.", "r²SCAN": -0.002, "TASK": -0.018, "LAK": 0.002}, {"member": "1.56% of the O sites (8.6×10²⁰ cm⁻³)", "note": "Another site or form lies close, and the other methods might prefer it.", "HSE06": -0.084, "r²SCAN": 0.0, "TASK": -0.021, "LAK": 0.005}, {"member": "2.08% of the O sites (1.1×10²¹ cm⁻³)", "note": "Another site or form lies close, and the other methods might prefer it.", "HSE06": -0.106, "r²SCAN": 0.004, "TASK": -0.021, "LAK": 0.011}, {"member": "3.12% of the O sites (1.7×10²¹ cm⁻³)", "note": "Another site or form lies close, and the other methods might prefer it.", "HSE06": -0.157, "r²SCAN": -0.005, "TASK": -0.047, "LAK": 0.009}], "agreement": {"margin": 0.01, "all methods": {"on_each_member's_sign": {"agree": 0, "disagree": 1, "too_close_to_tell": 3}, "on_each_pair's_order": {"agree": 0, "disagree": 0, "too_close_to_tell": 6}}, "TASK against r²SCAN": {"on_each_member's_sign": {"agree": 0, "disagree": 0, "too_close_to_tell": 4}, "on_each_pair's_order": {"agree": 0, "disagree": 0, "too_close_to_tell": 6}, "mean_difference": -0.026, "mean_absolute_difference_as_percent_of_the_mean_size": null, "mean_absolute_difference_in_changes_between_members_as_percent_of_their_mean_size": null}, "LAK against r²SCAN": {"on_each_member's_sign": {"agree": 0, "disagree": 0, "too_close_to_tell": 4}, "on_each_pair's_order": {"agree": 0, "disagree": 0, "too_close_to_tell": 6}, "mean_difference": 0.0075, "mean_absolute_difference_as_percent_of_the_mean_size": null, "mean_absolute_difference_in_changes_between_members_as_percent_of_their_mean_size": null}, "HSE06 against r²SCAN": {"on_each_member's_sign": {"agree": 0, "disagree": 0, "too_close_to_tell": 3}, "on_each_pair's_order": {"agree": 0, "disagree": 0, "too_close_to_tell": 3}, "mean_difference": -0.115, "mean_absolute_difference_as_percent_of_the_mean_size": null, "mean_absolute_difference_in_changes_between_members_as_percent_of_their_mean_size": null}}}, {"quantity": "the change in the gap once the lattice is free, in eV", "methods_and_checks": ["Plane-wave PAW calculations in VASP 6.6.1 (our patched build) of ordered supercells with the undoped lattice, on r²SCAN's structures (with rVV10 in a layered host), with no spin–orbit coupling. Our own script unfolds their bands onto the host's. None of these functionals has the carriers' dynamical screening, which narrows a real doped crystal's gap, and only the hybrid has part of their exchange. The gap's narrowing by carriers missed our check: for Si in β-Ga₂O₃ and Zn in GaAs, HSE06 gave only about 12% of that inferred from measurements, and the meta-GGAs about 5%. For 11 isovalent dopants in tetrahedral hosts and In₂O₃, HSE06's change of gap, with the lattice free, always had the measured sign, and a median error of 0.02 eV, or 18% (15 to 34% in the meta-GGAs). It missed our check on the differences between one host's dopants. The array's shape matters. For 147 dopants in two shapes of cell, scaled to one concentration, r²SCAN's change of gap differed by a median of 0.012 eV (28% of it), and for one in ten by over 0.04 eV, or more than its own size. The edges are the host's own, at Γ and at Γ, and each is the mean of any states that the dopant splits, at one k-point of the cell. Its own states, a split-off one or another valley may lie further into the gap. To that is added the undoped host's change of gap, in r²SCAN, under the strain that would free the doped cell."], "members": [{"member": "1.04% of the O sites (5.7×10²⁰ cm⁻³)", "note": "Another site or form lies close, and the other methods might prefer it.", "r²SCAN": -0.127, "TASK": -0.142, "LAK": -0.123}, {"member": "1.56% of the O sites (8.6×10²⁰ cm⁻³)", "note": "Another site or form lies close, and the other methods might prefer it.", "HSE06": -0.272, "r²SCAN": -0.187, "TASK": -0.208, "LAK": -0.182}, {"member": "2.08% of the O sites (1.1×10²¹ cm⁻³)", "note": "Another site or form lies close, and the other methods might prefer it.", "HSE06": -0.358, "r²SCAN": -0.248, "TASK": -0.273, "LAK": -0.241}, {"member": "3.12% of the O sites (1.7×10²¹ cm⁻³)", "note": "Another site or form lies close, and the other methods might prefer it.", "HSE06": -0.518, "r²SCAN": -0.366, "TASK": -0.409, "LAK": -0.353}], "agreement": {"margin": 0.01, "all methods": {"on_each_member's_sign": {"agree": 4, "disagree": 0}, "on_each_pair's_order": {"agree": 6, "disagree": 0}}, "TASK against r²SCAN": {"on_each_member's_sign": {"agree": 4, "disagree": 0}, "on_each_pair's_order": {"agree": 6, "disagree": 0}, "mean_difference": -0.026, "mean_absolute_difference_as_percent_of_the_mean_size": 11.2, "mean_absolute_difference_in_changes_between_members_as_percent_of_their_mean_size": 11.3}, "LAK against r²SCAN": {"on_each_member's_sign": {"agree": 4, "disagree": 0}, "on_each_pair's_order": {"agree": 6, "disagree": 0}, "mean_difference": 0.00725, "mean_absolute_difference_as_percent_of_the_mean_size": 3.1, "mean_absolute_difference_in_changes_between_members_as_percent_of_their_mean_size": 3.7}, "HSE06 against r²SCAN": {"on_each_member's_sign": {"agree": 3, "disagree": 0}, "on_each_pair's_order": {"agree": 3, "disagree": 0}, "mean_difference": -0.116, "mean_absolute_difference_as_percent_of_the_mean_size": 43.3, "mean_absolute_difference_in_changes_between_members_as_percent_of_their_mean_size": 37.4}}}, {"quantity": "the Fermi level's depth into the conduction band, in eV", "methods_and_checks": ["Plane-wave PAW calculations in VASP 6.6.1 (our patched build) of ordered supercells with the undoped lattice, on r²SCAN's structures (with rVV10 in a layered host), with no spin–orbit coupling. Our own script unfolds their bands onto the host's. The rise of the absorption edge, or of the Fermi level over the valence edge, missed our check: for 10 donors in oxides and GaN, HSE06's was always above the measured one, by a median of 0.24 eV, or 82%, and the meta-GGAs' by 0.23 to 0.29 eV. It had the right order in 39 of the 41 pairs of one lab's samples that differ by over 0.05 eV. Between two shapes of cell, for 120 donors and acceptors in r²SCAN, the dopant's effect on the Fermi level differed by a median of 0.006 eV (2% of its depth), and for one in ten by over 0.04 eV (9%). Its effect on the mass differed by under 4% of the mass for nine in ten."], "members": [{"member": "1.04% of the O sites (5.7×10²⁰ cm⁻³)", "note": "Another site or form lies close, and the other methods might prefer it.", "r²SCAN": 0.891, "TASK": 0.819, "LAK": 0.852}, {"member": "1.56% of the O sites (8.6×10²⁰ cm⁻³)", "note": "Another site or form lies close, and the other methods might prefer it.", "HSE06": 1.145, "r²SCAN": 1.103, "TASK": 1.023, "LAK": 1.06}, {"member": "2.08% of the O sites (1.1×10²¹ cm⁻³)", "note": "Another site or form lies close, and the other methods might prefer it.", "HSE06": 1.347, "r²SCAN": 1.286, "TASK": 1.204, "LAK": 1.242}, {"member": "3.12% of the O sites (1.7×10²¹ cm⁻³)", "note": "Another site or form lies close, and the other methods might prefer it.", "HSE06": 1.633, "r²SCAN": 1.547, "TASK": 1.461, "LAK": 1.5}], "agreement": {"margin": 0.03, "all methods": {"on_each_member's_sign": {"agree": 4, "disagree": 0}, "on_each_pair's_order": {"agree": 6, "disagree": 0}}, "TASK against r²SCAN": {"on_each_member's_sign": {"agree": 4, "disagree": 0}, "on_each_pair's_order": {"agree": 6, "disagree": 0}, "mean_difference": -0.08, "mean_absolute_difference_as_percent_of_the_mean_size": 6.6, "mean_absolute_difference_in_changes_between_members_as_percent_of_their_mean_size": 2.0}, "LAK against r²SCAN": {"on_each_member's_sign": {"agree": 4, "disagree": 0}, "on_each_pair's_order": {"agree": 6, "disagree": 0}, "mean_difference": -0.0432, "mean_absolute_difference_as_percent_of_the_mean_size": 3.6, "mean_absolute_difference_in_changes_between_members_as_percent_of_their_mean_size": 1.2}, "HSE06 against r²SCAN": {"on_each_member's_sign": {"agree": 3, "disagree": 0}, "on_each_pair's_order": {"agree": 3, "disagree": 0}, "mean_difference": 0.063, "mean_absolute_difference_as_percent_of_the_mean_size": 4.8, "mean_absolute_difference_in_changes_between_members_as_percent_of_their_mean_size": 9.9}}}, {"quantity": "the electrons' optical mass, in free electron masses", "methods_and_checks": ["Plane-wave PAW calculations in VASP 6.6.1 (our patched build) of ordered supercells with the undoped lattice, on r²SCAN's structures (with rVV10 in a layered host), with no spin–orbit coupling. Our own script unfolds their bands onto the host's. The masses missed our check against measured plasma energies: for 10 pairs of host and dopant, HSE06's median error was 32%, and the meta-GGAs' 19 to 34%. In HSE06, Mo in In₂O₃ got no mass, and counts as a miss. P in Ge was within 1%, Sn in In₂O₃ about 10% too light, C in GaAs 45% too heavy, and Nb in SrTiO₃ 65% too light. Two labs' masses for Al in ZnO themselves differ by a factor of 1.8. Between two shapes of cell, for 120 donors and acceptors in r²SCAN, the dopant's effect on the Fermi level differed by a median of 0.006 eV (2% of its depth), and for one in ten by over 0.04 eV (9%). Its effect on the mass differed by under 4% of the mass for nine in ten."], "members": [{"member": "1.04% of the O sites (5.7×10²⁰ cm⁻³)", "note": "Another site or form lies close, and the other methods might prefer it.", "r²SCAN": 0.346, "TASK": 0.361, "LAK": 0.353}, {"member": "1.56% of the O sites (8.6×10²⁰ cm⁻³)", "note": "Another site or form lies close, and the other methods might prefer it.", "HSE06": 0.358, "r²SCAN": 0.382, "TASK": 0.393, "LAK": 0.386}, {"member": "2.08% of the O sites (1.1×10²¹ cm⁻³)", "note": "Another site or form lies close, and the other methods might prefer it.", "HSE06": 0.378, "r²SCAN": 0.406, "TASK": 0.414, "LAK": 0.409}, {"member": "3.12% of the O sites (1.7×10²¹ cm⁻³)", "note": "Another site or form lies close, and the other methods might prefer it.", "HSE06": 0.431, "r²SCAN": 0.468, "TASK": 0.474, "LAK": 0.469}], "agreement": {"margin": 0.03, "all methods": {"on_each_member's_sign": {"agree": 4, "disagree": 0}, "on_each_pair's_order": {"agree": 5, "disagree": 0, "too_close_to_tell": 1}}, "TASK against r²SCAN": {"on_each_member's_sign": {"agree": 4, "disagree": 0}, "on_each_pair's_order": {"agree": 5, "disagree": 0, "too_close_to_tell": 1}, "mean_difference": 0.01, "mean_absolute_difference_as_percent_of_the_mean_size": 2.5, "mean_absolute_difference_in_changes_between_members_as_percent_of_their_mean_size": 7.7}, "LAK against r²SCAN": {"on_each_member's_sign": {"agree": 4, "disagree": 0}, "on_each_pair's_order": {"agree": 5, "disagree": 0, "too_close_to_tell": 1}, "mean_difference": 0.00375, "mean_absolute_difference_as_percent_of_the_mean_size": 0.9, "mean_absolute_difference_in_changes_between_members_as_percent_of_their_mean_size": 4.9}, "HSE06 against r²SCAN": {"on_each_member's_sign": {"agree": 3, "disagree": 0}, "on_each_pair's_order": {"agree": 2, "disagree": 0, "too_close_to_tell": 1}, "mean_difference": -0.0297, "mean_absolute_difference_as_percent_of_the_mean_size": 7.1, "mean_absolute_difference_in_changes_between_members_as_percent_of_their_mean_size": 15.1}}}, {"quantity": "the electrons' optical mass over that of the undoped host's rigid bands with as many, less one, in %", "methods_and_checks": ["Plane-wave PAW calculations in VASP 6.6.1 (our patched build) of ordered supercells with the undoped lattice, on r²SCAN's structures (with rVV10 in a layered host), with no spin–orbit coupling. Our own script unfolds their bands onto the host's. Between two shapes of cell, for 120 donors and acceptors in r²SCAN, the dopant's effect on the Fermi level differed by a median of 0.006 eV (2% of its depth), and for one in ten by over 0.04 eV (9%). Its effect on the mass differed by under 4% of the mass for nine in ten."], "members": [{"member": "1.04% of the O sites (5.7×10²⁰ cm⁻³)", "note": "Another site or form lies close, and the other methods might prefer it.", "r²SCAN": 1.0, "TASK": 1.0, "LAK": 1.0}, {"member": "1.56% of the O sites (8.6×10²⁰ cm⁻³)", "note": "Another site or form lies close, and the other methods might prefer it.", "HSE06": -1.0, "r²SCAN": 1.0, "TASK": 1.0, "LAK": 1.0}, {"member": "2.08% of the O sites (1.1×10²¹ cm⁻³)", "note": "Another site or form lies close, and the other methods might prefer it.", "HSE06": -2.0, "r²SCAN": 0.0, "TASK": 0.0, "LAK": 0.0}, {"member": "3.12% of the O sites (1.7×10²¹ cm⁻³)", "note": "Another site or form lies close, and the other methods might prefer it.", "HSE06": 0.0, "r²SCAN": 3.0, "TASK": 4.0, "LAK": 3.0}], "agreement": {"margin": 8.0, "all methods": {"on_each_member's_sign": {"agree": 0, "disagree": 0, "too_close_to_tell": 4}, "on_each_pair's_order": {"agree": 0, "disagree": 0, "too_close_to_tell": 6}}, "TASK against r²SCAN": {"on_each_member's_sign": {"agree": 0, "disagree": 0, "too_close_to_tell": 4}, "on_each_pair's_order": {"agree": 0, "disagree": 0, "too_close_to_tell": 6}, "mean_difference": 0.25, "mean_absolute_difference_as_percent_of_the_mean_size": null, "mean_absolute_difference_in_changes_between_members_as_percent_of_their_mean_size": null}, "LAK against r²SCAN": {"on_each_member's_sign": {"agree": 0, "disagree": 0, "too_close_to_tell": 4}, "on_each_pair's_order": {"agree": 0, "disagree": 0, "too_close_to_tell": 6}, "mean_difference": 0.0, "mean_absolute_difference_as_percent_of_the_mean_size": null, "mean_absolute_difference_in_changes_between_members_as_percent_of_their_mean_size": null}, "HSE06 against r²SCAN": {"on_each_member's_sign": {"agree": 0, "disagree": 0, "too_close_to_tell": 3}, "on_each_pair's_order": {"agree": 0, "disagree": 0, "too_close_to_tell": 3}, "mean_difference": -2.33, "mean_absolute_difference_as_percent_of_the_mean_size": null, "mean_absolute_difference_in_changes_between_members_as_percent_of_their_mean_size": null}}}, {"quantity": "the rise of the vertical absorption edge with electrons, at the undoped lattice, in eV", "methods_and_checks": ["Plane-wave PAW calculations in VASP 6.6.1 (our patched build) of ordered supercells with the undoped lattice, on r²SCAN's structures (with rVV10 in a layered host), with no spin–orbit coupling. Our own script unfolds their bands onto the host's. None of these functionals has the carriers' dynamical screening, which narrows a real doped crystal's gap, and only the hybrid has part of their exchange. The rise of the absorption edge, or of the Fermi level over the valence edge, missed our check: for 10 donors in oxides and GaN, HSE06's was always above the measured one, by a median of 0.24 eV, or 82%, and the meta-GGAs' by 0.23 to 0.29 eV. It had the right order in 39 of the 41 pairs of one lab's samples that differ by over 0.05 eV."], "members": [{"member": "1.04% of the O sites (5.7×10²⁰ cm⁻³)", "note": "Another site or form lies close, and the other methods might prefer it.", "r²SCAN": 1.016, "TASK": 0.929, "LAK": 0.982}, {"member": "1.56% of the O sites (8.6×10²⁰ cm⁻³)", "note": "Another site or form lies close, and the other methods might prefer it.", "HSE06": 1.224, "r²SCAN": 1.266, "TASK": 1.166, "LAK": 1.229}, {"member": "2.08% of the O sites (1.1×10²¹ cm⁻³)", "note": "Another site or form lies close, and the other methods might prefer it.", "HSE06": 1.432, "r²SCAN": 1.481, "TASK": 1.377, "LAK": 1.446}, {"member": "3.12% of the O sites (1.7×10²¹ cm⁻³)", "note": "Another site or form lies close, and the other methods might prefer it.", "HSE06": 1.709, "r²SCAN": 1.779, "TASK": 1.655, "LAK": 1.745}], "agreement": {"margin": 0.03, "all methods": {"on_each_member's_sign": {"agree": 4, "disagree": 0}, "on_each_pair's_order": {"agree": 6, "disagree": 0}}, "TASK against r²SCAN": {"on_each_member's_sign": {"agree": 4, "disagree": 0}, "on_each_pair's_order": {"agree": 6, "disagree": 0}, "mean_difference": -0.104, "mean_absolute_difference_as_percent_of_the_mean_size": 7.5, "mean_absolute_difference_in_changes_between_members_as_percent_of_their_mean_size": 4.6}, "LAK against r²SCAN": {"on_each_member's_sign": {"agree": 4, "disagree": 0}, "on_each_pair's_order": {"agree": 6, "disagree": 0}, "mean_difference": -0.035, "mean_absolute_difference_as_percent_of_the_mean_size": 2.5, "mean_absolute_difference_in_changes_between_members_as_percent_of_their_mean_size": 0.4}, "HSE06 against r²SCAN": {"on_each_member's_sign": {"agree": 3, "disagree": 0}, "on_each_pair's_order": {"agree": 3, "disagree": 0}, "mean_difference": -0.0537, "mean_absolute_difference_as_percent_of_the_mean_size": 3.6, "mean_absolute_difference_in_changes_between_members_as_percent_of_their_mean_size": 5.5}}}, {"quantity": "the lattice's mean linear strain over the dopants' density, in Å³", "methods_and_checks": ["r²SCAN in VASP 6.6.1 (our patched build): the stress of an ordered supercell, relaxed at the undoped lattice, over the host's stiffness. Against measured lattices, for 17 dopants in Si, Ge, diamond, GaAs, GaSb and two oxides, the median error in the strain over the dopants' density was 0.25 Å³, or 9%, with every sign right, which passed our check. In those oxides, Nb's in SrTiO₃ was 1% too large, and Sn's in In₂O₃ 37% too small. It has no layered host."], "members": [{"member": "1.04% of the O sites (5.7×10²⁰ cm⁻³)", "note": "Another site or form lies close, and the other methods might prefer it.", "r²SCAN": 6.33}, {"member": "1.56% of the O sites (8.6×10²⁰ cm⁻³)", "note": "Another site or form lies close, and the other methods might prefer it.", "r²SCAN": 6.35}, {"member": "2.08% of the O sites (1.1×10²¹ cm⁻³)", "note": "Another site or form lies close, and the other methods might prefer it.", "r²SCAN": 6.43}, {"member": "3.12% of the O sites (1.7×10²¹ cm⁻³)", "note": "Another site or form lies close, and the other methods might prefer it.", "r²SCAN": 6.16}]}]}